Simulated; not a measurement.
{"formula": "Y3Ga4Ge2", "space_group": "C2/m", "property": "Bader charges", "method": {"name": "r²SCAN, with Bader's analysis of the density", "program": "our DFT code", "known_error": "In our tests on over 100 crystals, our DFT code's and VASP's mean charges of an element differed by 0.01 e in the median, and by about 0.3 e at most, in perchlorates, where our DFT code's match a calculation with all the electrons."}, "notes": ["Sites are numbered by element in the order of the structure's list, and are given only where an element's atoms differ by 0.05 e or more.", "A Bader charge is not an oxidation state: in a salt it's usually smaller, and in an alloy it also counts how the atoms share the space.", "Our own script averages the atoms' charges, and gives any maximum of the density on a bond between two like atoms of a non-metal or metalloid to those atoms.", "Electrons between the atoms, as in an electride, count as an atom's unless the density has a maximum there."], "values": {"mean_charges_e": {"Y": 1.61, "Ga": -0.65, "Ge": -1.12}, "charges_of_unlike_sites_e": {"Ga1": -0.6, "Ga2": -0.7}, "mean_basin_volumes_Å3": {"Y": 16.7, "Ga": 21.6, "Ge": 25.2}}, "structure": {"cell": {"a": 11.056, "b": 4.132, "c": 8.299, "beta": 99.7}, "sites": [["Y", "2a", 0, 0, 0], ["Y", "4i", 0.333, 0, 0.3325], ["Ga", "4i", 0.0298, 0, 0.3659], ["Ga", "4i", 0.2965, 0, 0.9662], ["Ge", "4i", 0.3687, 0, 0.7023]], "relaxed_in": "r²SCAN", "starting_structure": "a calculated one from the Alexandria database"}, "ground_state": {"method": "r²SCAN", "program": "our DFT code", "energy_above_hull_meV_per_atom": 1, "magnetic_order": "none"}, "run_times": {"this_property": ["Our DFT code, r²SCAN single point with Bader charges (9 atoms, 480 k-points): 14 s on 16 vCPUs (AMD EPYC)."]}}